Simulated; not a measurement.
{"formula": "Sc2VInC", "space_group": "P4/mmm", "property": "plasma frequency and Fermi velocity", "method": {"name": "r²SCAN", "program": "The DFT code and BoltzTraP2 26.3.1", "known_error": "In our tests on 28 metals, its plasma frequencies missed the measured ones by 13% in the median and were mostly too high, most of all in the magnets Fe and FeSn, at 1.7 and 2.6 times the measured."}, "notes": ["BoltzTraP2 interpolated the bands from 216 irreducible k-points. The sums over the Fermi surface are at 300 K, without spin–orbit coupling. The plasma frequency is Drude's, unscreened. All electrons are taken to have one mean free path λ, which isn't calculated. Correlations that make electrons heavier are left out.", "These are the figures of the magnetic order that is given, and can change much with that order.", "The remaining notes are on the crystal's structure and ground state.", "r²SCAN can give a metal moments that are too large, or that the real one lacks, and can choose the wrong order."], "structure": {"cell": {"a": 4.575, "c": 4.076}, "sites": [["Sc", "2e", 0, 0.5, 0.5], ["V", "1a", 0, 0, 0], ["In", "1c", 0.5, 0.5, 0], ["C", "1b", 0, 0, 0.5]], "relaxed_in": "r²SCAN", "starting_structure": "a calculated one from the Alexandria database"}, "values": {"plasma_frequency_eV": 2.16, "rms_fermi_velocity_1e5_m_per_s": 3.32, "resistivity_times_mean_free_path_1e-16_ohm_m2": 37.3, "lowest_plasma_frequency_eV": 2.07, "highest_plasma_frequency_eV": 2.34, "resistivity_times_mean_free_path_along_best_axis_1e-16_ohm_m2": 33.4, "resistivity_times_mean_free_path_along_worst_axis_1e-16_ohm_m2": 39.6, "spin_polarisation_of_current_percent": 61}, "ground_state": {"method": "r²SCAN", "program": "dft", "energy_above_hull_meV_per_atom": 46, "magnetic_order": "ferromagnetic"}, "notes_on_the_results": {"notes": ["The plasma frequency is 2.07 eV in the ab plane and 2.34 along c, with a root mean square of 2.16.", "The resistivity times λ is 39.6 × 10⁻¹⁶ Ω m² in the ab plane and 33.4 along c, with a harmonic mean of 37.3.", "The mean plasma frequency is 1.94 eV for the majority spin and 0.95 eV for the minority spin, which add in squares. In these sums the two spins have 0.17 and 0.11 states per eV and atom, with root-mean-square velocities of 3.85 and 2.31 × 10⁵ m/s. With one relaxation time, the current's spin polarisation is 61%, in favour of the majority spin."]}, "run_times": {"this_property": ["r²SCAN single point with band energies (5 atoms, 1,008 k-points, bands at 90 k-points, spin-polarised): 39 s on 4 vCPUs (Intel Xeon).", "r²SCAN single point with band energies, 2 runs (5 atoms, 1,008 k-points, spin-polarised): 7 s (bands at 216 k-points) and 8 s (bands at 320 k-points) on 16 vCPUs (AMD EPYC).", "BoltzTraP2, band interpolation and Boltzmann transport, 2 runs (5 atoms): 3 s (8 bands, 90 irreducible k-points) and 4 s (9 bands, 216 irreducible k-points) on 4 vCPUs (AMD EPYC).", "Together these used 7.1 vCPU-minutes."]}}